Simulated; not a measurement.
{"formula": "Bi2Se2S", "space_group": "R-3m", "property": "Seebeck coefficient against doping and temperature", "of": {"carriers": "electrons"}, "method": {"name": "Boltzmann equation at a constant relaxation time, on HSE06's bands with spin–orbit coupling", "program": "The DFT code and BoltzTraP2 26.3.1", "known_error": "In our tests on five undoped semimetals at 300 K, it had the wrong sign in two, and missed the measured coefficients by 8 to 79 μV/K, while it gave another, Fe₂VAl, a false gap of about 1 eV. In later tests with the DFT code on ScAs and WSi₂, whose bands overlap by over 1 eV, it had the right signs, and missed their small coefficients by up to 7 μV/K. In our tests on 16 doped crystals with gaps under 1 eV in r²SCAN, it missed 66 measured coefficients by 20 μV/K in the median, and nine in ten by under 70. Our tests had bands that were fitted to HSE06's levels at fewer k-points. Our checks add no k-points between the lines that a note describes, so a value can occasionally be off by several times what they show, above all where many bands cross near an edge, as in a supercell."}, "notes": ["The undoped values hang on the gap, and the coefficient above all on the assumption that electrons and holes have the same relaxation time. At 300 K they hold only for a perfect crystal, since a real one's defects can outnumber so few carriers.", "Each mass is that of one parabolic band with as many electrons and the same conductivity or Seebeck coefficient. Those are of the electrons alone, and count the undoped crystal's own among them.", "The values without an axis are for grains of all orientations side by side.", "While one sign of carrier conducts, the coefficient depends on how the relaxation time changes with energy, and not on its length. The second set of values has scattering in proportion to the density of states, which in doped crystals missed measurements by more, nearly always falling short, and sometimes had the wrong sign.", "Doping only moves the Fermi level in the static crystal's bands, which is crude at 10²¹ per cm³. Phonon drag and polarons are left out, and whether the crystal can be so doped or so heated isn't calculated.", "The remaining notes are on the crystal's structure and ground state.", "Without spin–orbit coupling, the gap in r²SCAN+rVV10 of a compound of Pb, Bi or Po can be far wider than the real one, as it is in PbTe and Bi₂Te₃.", "With spin–orbit coupling a gap in r²SCAN+rVV10 is usually too narrow, so it needn't be nearer the real one than the gap without."], "caution": "Some of these results are doubtful; see the notes after them.", "structure": {"cell": {"a": 4.096, "c": 28.965}, "sites": [["Bi", "6c", 0, 0, 0.3962], ["Se", "6c", 0, 0, 0.216], ["S", "3a", 0, 0, 0]], "relaxed_in": "r²SCAN+rVV10", "starting_structure": "a calculated one from the Alexandria database"}, "values": {"net_doping_per_cm3": [1e+18, 1e+19, 1e+20, 1e+21], "seebeck_coefficient_microvolt_per_K": {"300 K": [-204, -85, -39, null], "600 K": [-146, -159, -76, null], "900 K": [-68, -156, -109, null]}, "seebeck_coefficient_with_scattering_by_density_of_states_microvolt_per_K": {"300 K": [-128, -24, 10, null], "600 K": [-130, -66, 1, null], "900 K": [-102, -88, -16, null]}, "seebeck_coefficient_by_axis_microvolt_per_K": {"a": {"300 K": [-206, -87, -42, null], "600 K": [-161, -163, -80, null], "900 K": [-92, -168, -112, null]}, "c": {"300 K": [-188, -70, 1, null], "600 K": [-50, -123, -12, null], "900 K": [97, -43, -42, null]}}, "conductivity_over_relaxation_time_1e18_per_ohm_m_s": {"300 K": [0.25, 1.8, 10, null], "600 K": [0.42, 1.6, 9.8, null], "900 K": [1.2, 1.8, 9.2, null]}, "conductivity_over_relaxation_time_by_axis_1e18_per_ohm_m_s": {"a": {"300 K": [0.33, 2.5, 14, null], "600 K": [0.54, 2.2, 14, null], "900 K": [1.6, 2.4, 13, null]}, "c": {"300 K": [0.1, 0.63, 1.8, null], "600 K": [0.17, 0.51, 1.6, null], "900 K": [0.45, 0.53, 1.4, null]}}, "undoped_seebeck_coefficient_microvolt_per_K": {"300 K": -94, "600 K": -72, "900 K": -49}, "undoped_seebeck_coefficient_with_scattering_by_density_of_states_microvolt_per_K": {"300 K": -150, "600 K": -120, "900 K": -102}, "undoped_seebeck_coefficient_by_axis_microvolt_per_K": {"a": {"300 K": -116, "600 K": -91, "900 K": -74}, "c": {"300 K": 12, "600 K": 42, "900 K": 119}}, "undoped_conductivity_over_relaxation_time_1e18_per_ohm_m_s": {"300 K": 0.033, "600 K": 0.35, "900 K": 1.2}, "undoped_conductivity_over_relaxation_time_by_axis_1e18_per_ohm_m_s": {"a": {"300 K": 0.041, "600 K": 0.45, "900 K": 1.5}, "c": {"300 K": 0.017, "600 K": 0.15, "900 K": 0.46}}, "undoped_carriers_of_each_sign_per_cm3": {"300 K": 7.6e+16, "600 K": 1.2e+18, "900 K": 5.7e+18}, "fermi_level_above_the_conduction_band_bottom_eV": {"300 K": [0.02, 0.13, 0.36, null], "600 K": [-0.02, 0.1, 0.34, null], "900 K": [0.0, 0.06, 0.31, null]}, "conductivity_mass_in_electron_masses": {"300 K": [0.11, 0.15, 0.27, null], "600 K": [0.15, 0.17, 0.29, null], "900 K": [0.2, 0.21, 0.31, null]}, "seebeck_mass_in_electron_masses": {"300 K": [0.1, 0.14, 0.28, null], "600 K": [0.14, 0.16, 0.28, null], "900 K": [0.18, 0.2, 0.29, null]}, "highest_power_factor_over_relaxation_time_1e10_W_per_m_K2_s": {"300 K": 1.6, "600 K": 5.7, "900 K": 11}, "doping_at_that_power_factor_per_cm3": {"300 K": 1e+20, "600 K": 1e+20, "900 K": 1e+20}, "seebeck_coefficient_at_that_power_factor_microvolt_per_K": {"300 K": -35, "600 K": -71, "900 K": -101}, "with_a_coefficient_of_at_least_100_microvolt_per_K": {"highest_power_factor_over_relaxation_time_1e10_W_per_m_K2_s": {"300 K": 1.3, "600 K": 5.2}, "doping_at_that_power_factor_per_cm3": {"300 K": 7e+18, "600 K": 4e+19}, "seebeck_coefficient_at_that_power_factor_microvolt_per_K": {"300 K": -101, "600 K": -101}}, "gap_of_these_bands_eV": 0.13}, "ground_state": {"method": "r²SCAN+rVV10", "program": "dft", "energy_above_hull_meV_per_atom": 0, "magnetic_order": "none"}, "notes_on_the_results": {"notes": ["HSE06's levels were calculated at every k-point. A rough fit to them, from r²SCAN's bands, served only to choose the first of those k-points.", "The bands have a gap of 0.13 eV, against next to no gap or overlap in r²SCAN with spin–orbit coupling. A narrow gap or an overlap can change much with the method, and these results with it.", "Within 0.3 eV of their bottom, the conduction bands have minima at Γ (one valley).", "The sums count the calculated bands' states within 1.2 eV of the band edges, with BoltzTraP2's limit on the Fermi function's argument (fd._FD_XMAX) set to 60. For the second set, our script finds the mean squared velocity at each energy in bins of 0.005 meV, on up to eight randomly shifted k-meshes.", "BoltzTraP2 interpolated the bands from 786 k-points that symmetry leaves distinct, and misses further points near the edges by about 1 meV. The crystal's lattice planes lie up to 9.7 Å apart, so each k-point near a band edge was put on a line of 16 across the zone, at right angles to those planes. As a check, the sums were repeated with lines of half as many, and with a Fourier series that is smoother from one line to the next, and on a coarser mesh of the interpolated bands, each time with other random shifts. That changes the given tables of Seebeck coefficients and conductivities by 1% or less, with a coefficient's size taken as at least 86 μV/K and at most 500.", "The undoped crystal's own electrons and holes change the coefficient by 10 μV/K or more up to 10¹⁸ per cm³ at 600 K and up to 10¹⁹ at 900 K, and the second set's often at heavier doping and lower temperature too. Those values hang on the gap, and on giving electrons and holes the same relaxation time.", "A null Seebeck coefficient at one doping is where the Fermi level would lie over 0.5 eV beyond the gap, which wasn't calculated.", "The highest power factor is sought among the dopings of 10¹⁷ to 10²¹ per cm³ that give the coefficient the carriers' own sign, and leave the Fermi level within 0.5 eV of the gap. At 300 and 600 K its coefficient is under 100 μV/K in size, so the carriers' own conduction of heat would leave a poor thermoelectric.", "The remaining notes are on the crystal's structure and ground state.", "Learned potentials relaxed some other structures of this formula and put them higher, and DFT didn't calculate them, so one may still be lower."]}, "run_times": {"this_property": ["r²SCAN single point, 2 runs (5 atoms): 6 s (100 k-points) and 10 s (338 k-points) on 4 vCPUs (AMD EPYC).", "r²SCAN single point with band energies, 2 runs (5 atoms, 200 k-points): 4 s (bands at 7 k-points) and 7 s (bands at 104 k-points) on 4 vCPUs (AMD EPYC).", "r²SCAN+SOC single point with band energies, 2 runs (5 atoms, 144 k-points): 10 s (bands at 42 k-points) and 14 s (bands at 86 k-points) on 16 vCPUs (AMD EPYC).", "r²SCAN+SOC single point with band energies, 4 runs (5 atoms, 144 k-points): from 9 s (bands at 8 k-points) to 17 s (bands at 9 k-points) on 4 vCPUs (AMD EPYC), summing to 51 s.", "Gaussian-process model of a hybrid's correction to the bands, 4 runs: 1 s each on 4 vCPUs (AMD EPYC), summing to 4 s.", "HSE06+SOC single point with band energies, 9 runs (5 atoms, 49 k-points, light settings): from 45 s (bands at 10 k-points) to 12 min (bands at 138 k-points) on 16 vCPUs, summing to 36 min.", "BoltzTraP2, band interpolation and Boltzmann transport, 4 runs (5 atoms, 3 bands): from 28 s (446 irreducible k-points) to 57 s (786 irreducible k-points) on 4 vCPUs (AMD EPYC), summing to 2.5 min.", "BoltzTraP2, band interpolation and search for valleys (5 atoms, 3 bands, 120 irreducible k-points): 15 s on 4 vCPUs (AMD EPYC).", "Together these used 10 vCPU-hours."]}}